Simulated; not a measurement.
{"material": "amorphous Nb₀.₇Ti₀.₃O₂.₃₅ on 4H-SiC", "family": "amorphous insulators on GaN and silicon carbide", "design": {"channel": "4H-SiC", "host": "Nb", "guest": "Ti", "share": 0.3, "nitrogen": 0}, "what": "one periodic stack of partly crystallised Nb₀.₇Ti₀.₃O₂.₃₅ and 4H-SiC(0001), with two interfaces", "formula": "Nb20Ti8C120H24O78Si120", "method": "Quenched from the melt with the learned potential PET-MAD, and partly relaxed in r²SCAN with the channel's inner planes held. The barriers use this stack's line-up, HSE06 edges for the channel, and dielectric-dependent PBE0 edges for the vibrating glass. The channel is two mirrored halves, whose backs are capped with hydrogen and face each other across a gap.", "check_against_measurements": {"summary": "Barriers for holes were compared with 18 photoemission values from three groups, mostly of simple oxides on GaN. A change of insulator within one group's values was 0.63 eV off, against 1.03 eV for predicting no change, but among the metal oxides alone it was hardly better than predicting no change. Barriers for electrons failed the same check (1.6 eV off, no better than no change), and oxynitrides, the interface's own dipole and the other properties are unchecked.", "properties": {"barrier for holes": {"bar": "missed, with an error in a change of 0.63 eV, where 0.5 was allowed and predicting no change gives 1.03", "least_change_taken_as_resolved": "0.65 eV"}}, "failed": {"barrier for electrons": "an error in a change of 1.63 eV, against a bar of 0.50 and 1.60 for predicting no change"}}, "known_limit": "Against 12 measured cases on GaN and SiC, ten of this method's conduction edges were within about 0.8 eV, as often high as low. MgO's was about 3 eV too low, and that of an oxide of Al and Ti 1.5 eV too high. So a change in the barrier for electrons between insulators was no better than predicting none.", "caveats": ["By our own rule, a cell is partly crystallised if its cations' strongest Bragg peak is over half a perfect crystal's. Glassy ones have 0.15 to 0.4 of it, and some lie between.", "The hybrid's gaps of these glasses can miss those of real films by about 2 eV either way. Silica's is 9.9 eV against a measured 8.9 (Afanas'ev and Stesmans, 2000), and MgO's barriers on GaN are 2.3 eV for holes and 0.1 for electrons, against a measured 1.2 and 2.8 (Supardan and colleagues, 2019)."], "quench_ps": 14.1, "partly_crystallised": true, "strongest_bragg_peak_of_the_cations": 0.547, "barriers_ev": {"electrons": -0.104, "holes": 2.278}, "r2scan_gap_at_one_k_point_ev": 1.941, "largest_force_left_ev_angstrom": 0.189, "structure_from_learned_potential": {"lattice_angstrom": [[9.228, 5.328, 0.0], [-9.228, 5.328, 0.0], [0.0, 0.0, 47.26]], "sites_fractional": [["Si", 0.9962, 0.5064, 0.5798], ["Si", 0.1679, 0.8422, 0.5806], ["Si", 0.9992, 0.0047, 0.5791], ["Si", 0.1666, 0.3392, 0.5803], ["Si", 0.3287, 0.6654, 0.5813], ["Si", 0.3358, 0.1744, 0.5797], ["Si", 0.4986, 0.5059, 0.5785], ["Si", 0.6692, 0.8423, 0.5817], ["Si", 0.4963, 0.0037, 0.581], ["Si", 0.6656, 0.3441, 0.5793], ["Si", 0.8352, 0.6754, 0.5788], ["Si", 0.8327, 0.1695, 0.5818], ["C", 0.1659, 0.6727, 0.5676], ["C", 0.3333, 0.0058, 0.5665], ["C", 0.1672, 0.1719, 0.5671], ["C", 0.3316, 0.5036, 0.5658], ["C", 0.4982, 0.8361, 0.5685], ["C", 0.4992, 0.339, 0.5655], ["C", 0.6672, 0.6741, 0.5671], ["C", 0.8332, 0.0057, 0.5664], ["C", 0.6659, 0.1722, 0.5685], ["C", 0.8321, 0.5066, 0.5655], ["C", 0.0019, 0.8394, 0.566], ["C", 0.9978, 0.3377, 0.5677], ["Si", 0.1667, 0.6679, 0.5272], ["Si", 0.3332, 0.0007, 0.5267], ["Si", 0.1668, 0.1676, 0.5269], ["Si", 0.3328, 0.5006, 0.5265], ["Si", 0.4996, 0.8336, 0.5276], ["Si", 0.4997, 0.334, 0.5262], ["Si", 0.6668, 0.6684, 0.5269], ["Si", 0.8331, 0.001, 0.5268], ["Si", 0.6666, 0.1674, 0.5275], ["Si", 0.8331, 0.501, 0.5262], ["Si", 0.0006, 0.8342, 0.5264], ["Si", 0.9993, 0.3337, 0.5272], ["C", 0.1667, 0.5, 0.5134], ["C", 0.3333, 0.8333, 0.5134], ["C", 0.1667, 1.0, 0.5134], ["C", 0.3333, 0.3333, 0.5134], ["C", 0.5, 0.6667, 0.5134], ["C", 0.5, 0.1667, 0.5134], ["C", 0.6667, 0.5, 0.5134], ["C", 0.8333, 0.8333, 0.5134], ["C", 0.6667, 1.0, 0.5134], ["C", 0.8333, 0.3333, 0.5134], ["C", 0.0, 0.6667, 0.5134], ["C", 0.0, 0.1667, 0.5134], ["Si", 0.1667, 0.5, 0.4733], ["Si", 0.3333, 0.8333, 0.4733], ["Si", 0.1667, 1.0, 0.4733], ["Si", 0.3333, 0.3333, 0.4733], ["Si", 0.5, 0.6667, 0.4733], ["Si", 0.5, 0.1667, 0.4733], ["Si", 0.6667, 0.5, 0.4733], ["Si", 0.8333, 0.8333, 0.4733], ["Si", 0.6667, 1.0, 0.4733], ["Si", 0.8333, 0.3333, 0.4733], ["Si", 0.0, 0.6667, 0.4733], ["Si", 0.0, 0.1667, 0.4733], ["C", 0.1667, 0.6667, 0.46], ["C", 0.3333, 0.0, 0.46], ["C", 0.1667, 0.1667, 0.46], ["C", 0.3333, 0.5, 0.46], ["C", 0.5, 0.8333, 0.46], ["C", 0.5, 0.3333, 0.46], ["C", 0.6667, 0.6667, 0.46], ["C", 0.8333, 0.0, 0.46], ["C", 0.6667, 0.1667, 0.46], ["C", 0.8333, 0.5, 0.46], ["C", 0.0, 0.8333, 0.46], ["C", 0.0, 0.3333, 0.46], ["Si", 0.1667, 0.6667, 0.42], ["Si", 0.3333, 0.0, 0.42], ["Si", 0.1667, 0.1667, 0.42], ["Si", 0.3333, 0.5, 0.42], ["Si", 0.5, 0.8333, 0.42], ["Si", 0.5, 0.3333, 0.42], ["Si", 0.6667, 0.6667, 0.42], ["Si", 0.8333, 0.0, 0.42], ["Si", 0.6667, 0.1667, 0.42], ["Si", 0.8333, 0.5, 0.42], ["Si", 0.0, 0.8333, 0.42], ["Si", 0.0, 0.3333, 0.42], ["C", 1.0, 0.5, 0.4068], ["C", 0.1667, 0.8333, 0.4068], ["C", 0.0, 0.0, 0.4068], ["C", 0.1667, 0.3333, 0.4068], ["C", 0.3333, 0.6667, 0.4068], ["C", 0.3333, 0.1667, 0.4068], ["C", 0.5, 0.5, 0.4068], ["C", 0.6667, 0.8333, 0.4068], ["C", 0.5, 1.0, 0.4068], ["C", 0.6667, 0.3333, 0.4068], ["C", 0.8333, 0.6667, 0.4068], ["C", 0.8333, 0.1667, 0.4068], ["Si", 1.0, 0.5, 0.3668], ["Si", 0.1667, 0.8333, 0.3668], ["Si", 0.0, 0.0, 0.3668], ["Si", 0.1667, 0.3333, 0.3668], ["Si", 0.3333, 0.6667, 0.3668], ["Si", 0.3333, 0.1667, 0.3668], ["Si", 0.5, 0.5, 0.3668], ["Si", 0.6667, 0.8333, 0.3668], ["Si", 0.5, 1.0, 0.3668], ["Si", 0.6667, 0.3333, 0.3668], ["Si", 0.8333, 0.6667, 0.3668], ["Si", 0.8333, 0.1667, 0.3668], ["C", 0.1667, 0.6667, 0.3534], ["C", 0.3333, 0.0, 0.3534], ["C", 0.1667, 0.1667, 0.3534], ["C", 0.3333, 0.5, 0.3534], ["C", 0.5, 0.8333, 0.3534], ["C", 0.5, 0.3333, 0.3534], ["C", 0.6667, 0.6667, 0.3534], ["C", 0.8333, 0.0, 0.3534], ["C", 0.6667, 0.1667, 0.3534], ["C", 0.8333, 0.5, 0.3534], ["C", 0.0, 0.8333, 0.3534], ["C", 0.0, 0.3333, 0.3534], ["H", 0.1667, 0.6667, 0.3308], ["H", 0.3333, 0.0, 0.3308], ["H", 0.1667, 0.1667, 0.3308], ["H", 0.3333, 0.5, 0.3308], ["H", 0.5, 0.8333, 0.3308], ["H", 0.5, 0.3333, 0.3308], ["H", 0.6667, 0.6667, 0.3308], ["H", 0.8333, 0.0, 0.3308], ["H", 0.6667, 0.1667, 0.3308], ["H", 0.8333, 0.5, 0.3308], ["H", 0.0, 0.8333, 0.3308], ["H", 0.0, 0.3333, 0.3308], ["Si", 0.0016, 0.5022, 0.9997], ["Si", 0.1733, 0.8392, 0.999], ["Si", 0.9994, 0.0015, 0.0016], ["Si", 0.1645, 0.3283, 0.998], ["Si", 0.3412, 0.6682, 0.9989], ["Si", 0.3369, 0.1636, 0.0002], ["Si", 0.5003, 0.4963, 0.9996], ["Si", 0.6683, 0.836, 0.001], ["Si", 0.5006, 0.0011, 0.002], ["Si", 0.6673, 0.3345, 0.9995], ["Si", 0.836, 0.6744, 0.9979], ["Si", 0.8296, 0.1673, 0.0006], ["C", 0.171, 0.6684, 0.0113], ["C", 0.3342, 0.9997, 0.0148], ["C", 0.1694, 0.1669, 0.0128], ["C", 0.3323, 0.497, 0.0119], ["C", 0.502, 0.8338, 0.014], ["C", 0.5014, 0.3326, 0.0135], ["C", 0.6668, 0.6667, 0.0126], ["C", 0.8327, 0.0025, 0.0142], ["C", 0.6666, 0.1695, 0.0141], ["C", 0.8347, 0.5047, 0.0119], ["C", 0.0029, 0.8345, 0.0128], ["C", 0.0008, 0.3341, 0.0126], ["Si", 0.1676, 0.6671, 0.0525], ["Si", 0.3331, 1.0, 0.0538], ["Si", 0.1675, 0.1672, 0.053], ["Si", 0.3328, 0.4991, 0.0525], ["Si", 0.5002, 0.8331, 0.0536], ["Si", 0.5003, 0.3331, 0.0532], ["Si", 0.6668, 0.6663, 0.0529], ["Si", 0.8329, 0.0005, 0.0537], ["Si", 0.6666, 0.1675, 0.0536], ["Si", 0.8334, 0.5012, 0.0526], ["Si", 0.0005, 0.8331, 0.0529], ["Si", 0.0005, 0.3335, 0.0529], ["C", 0.1667, 0.5, 0.0665], ["C", 0.3333, 0.8333, 0.0665], ["C", 0.1667, 1.0, 0.0665], ["C", 0.3333, 0.3333, 0.0665], ["C", 0.5, 0.6667, 0.0665], ["C", 0.5, 0.1667, 0.0665], ["C", 0.6667, 0.5, 0.0665], ["C", 0.8333, 0.8333, 0.0665], ["C", 0.6667, 1.0, 0.0665], ["C", 0.8333, 0.3333, 0.0665], ["C", 0.0, 0.6667, 0.0665], ["C", 0.0, 0.1667, 0.0665], ["Si", 0.1667, 0.5, 0.1066], ["Si", 0.3333, 0.8333, 0.1066], ["Si", 0.1667, 1.0, 0.1066], ["Si", 0.3333, 0.3333, 0.1066], ["Si", 0.5, 0.6667, 0.1066], ["Si", 0.5, 0.1667, 0.1066], ["Si", 0.6667, 0.5, 0.1066], ["Si", 0.8333, 0.8333, 0.1066], ["Si", 0.6667, 1.0, 0.1066], ["Si", 0.8333, 0.3333, 0.1066], ["Si", 0.0, 0.6667, 0.1066], ["Si", 0.0, 0.1667, 0.1066], ["C", 0.1667, 0.6667, 0.1199], ["C", 0.3333, 0.0, 0.1199], ["C", 0.1667, 0.1667, 0.1199], ["C", 0.3333, 0.5, 0.1199], ["C", 0.5, 0.8333, 0.1199], ["C", 0.5, 0.3333, 0.1199], ["C", 0.6667, 0.6667, 0.1199], ["C", 0.8333, 0.0, 0.1199], ["C", 0.6667, 0.1667, 0.1199], ["C", 0.8333, 0.5, 0.1199], ["C", 0.0, 0.8333, 0.1199], ["C", 0.0, 0.3333, 0.1199], ["Si", 0.1667, 0.6667, 0.1598], ["Si", 0.3333, 0.0, 0.1598], ["Si", 0.1667, 0.1667, 0.1598], ["Si", 0.3333, 0.5, 0.1598], ["Si", 0.5, 0.8333, 0.1598], ["Si", 0.5, 0.3333, 0.1598], ["Si", 0.6667, 0.6667, 0.1598], ["Si", 0.8333, 0.0, 0.1598], ["Si", 0.6667, 0.1667, 0.1598], ["Si", 0.8333, 0.5, 0.1598], ["Si", 0.0, 0.8333, 0.1598], ["Si", 0.0, 0.3333, 0.1598], ["C", 1.0, 0.5, 0.173], ["C", 0.1667, 0.8333, 0.173], ["C", 0.0, 0.0, 0.173], ["C", 0.1667, 0.3333, 0.173], ["C", 0.3333, 0.6667, 0.173], ["C", 0.3333, 0.1667, 0.173], ["C", 0.5, 0.5, 0.173], ["C", 0.6667, 0.8333, 0.173], ["C", 0.5, 1.0, 0.173], ["C", 0.6667, 0.3333, 0.173], ["C", 0.8333, 0.6667, 0.173], ["C", 0.8333, 0.1667, 0.173], ["Si", 1.0, 0.5, 0.2131], ["Si", 0.1667, 0.8333, 0.2131], ["Si", 0.0, 0.0, 0.2131], ["Si", 0.1667, 0.3333, 0.2131], ["Si", 0.3333, 0.6667, 0.2131], ["Si", 0.3333, 0.1667, 0.2131], ["Si", 0.5, 0.5, 0.2131], ["Si", 0.6667, 0.8333, 0.2131], ["Si", 0.5, 1.0, 0.2131], ["Si", 0.6667, 0.3333, 0.2131], ["Si", 0.8333, 0.6667, 0.2131], ["Si", 0.8333, 0.1667, 0.2131], ["C", 0.1667, 0.6667, 0.2265], ["C", 0.3333, 0.0, 0.2265], ["C", 0.1667, 0.1667, 0.2265], ["C", 0.3333, 0.5, 0.2265], ["C", 0.5, 0.8333, 0.2265], ["C", 0.5, 0.3333, 0.2265], ["C", 0.6667, 0.6667, 0.2265], ["C", 0.8333, 0.0, 0.2265], ["C", 0.6667, 0.1667, 0.2265], ["C", 0.8333, 0.5, 0.2265], ["C", 0.0, 0.8333, 0.2265], ["C", 0.0, 0.3333, 0.2265], ["H", 0.1667, 0.6667, 0.2491], ["H", 0.3333, 0.0, 0.2491], ["H", 0.1667, 0.1667, 0.2491], ["H", 0.3333, 0.5, 0.2491], ["H", 0.5, 0.8333, 0.2491], ["H", 0.5, 0.3333, 0.2491], ["H", 0.6667, 0.6667, 0.2491], ["H", 0.8333, 0.0, 0.2491], ["H", 0.6667, 0.1667, 0.2491], ["H", 0.8333, 0.5, 0.2491], ["H", 0.0, 0.8333, 0.2491], ["H", 0.0, 0.3333, 0.2491], ["O", 0.4312, 0.6729, 0.7617], ["O", 0.7195, 0.3098, 0.7074], ["O", 0.8711, 0.9025, 0.6621], ["O", 0.1248, 0.5749, 0.8926], ["O", 0.552, 0.7041, 0.7121], ["O", 0.467, 0.8871, 0.9208], ["O", 0.3546, 0.1567, 0.9658], ["O", 0.2965, 0.7453, 0.7213], ["O", 0.877, 0.1591, 0.6771], ["O", 0.5646, 0.4641, 0.7268], ["O", 0.2272, 0.8957, 0.9074], ["Ti", 0.4053, 0.8403, 0.7587], ["O", 0.9967, 0.0361, 0.9174], ["O", 0.7805, 0.381, 0.9103], ["O", 0.3557, 0.1875, 0.6144], ["Nb", 0.8331, 0.5184, 0.6394], ["Ti", 0.1375, 0.748, 0.8821], ["O", 0.8865, 0.985, 0.792], ["Nb", 0.7601, 0.5121, 0.8824], ["O", 0.8231, 0.4112, 0.8559], ["O", 0.977, 0.9989, 0.9678], ["Nb", 0.7353, 0.0193, 0.8042], ["O", 0.9364, 0.6931, 0.7543], ["O", 0.4818, 0.2064, 0.6602], ["O", 0.4252, 0.6058, 0.8453], ["Nb", 0.5718, 0.3359, 0.6995], ["O", 0.3745, 0.6779, 0.9648], ["Nb", 0.4929, 0.3376, 0.9368], ["O", 0.9294, 0.6806, 0.8891], ["Nb", 0.3563, 0.0212, 0.6441], ["Ti", 0.4822, 0.3656, 0.6385], ["O", 0.9552, 0.6854, 0.6609], ["Nb", 0.463, 0.8131, 0.8379], ["O", 0.1749, 0.0024, 0.6594], ["O", 0.6652, 0.3777, 0.6135], ["Nb", 0.9437, 0.4099, 0.8279], ["O", 0.1983, 0.8618, 0.9648], ["Ti", 0.5987, 0.6124, 0.8232], ["Ti", 0.8453, 0.8609, 0.943], ["O", 0.3616, 0.6582, 0.6687], ["Ti", 0.9202, 0.3405, 0.6876], ["O", 0.3083, 0.6382, 0.6152], ["O", 0.672, 0.3375, 0.9643], ["Nb", 0.2607, 0.5309, 0.8761], ["O", 0.5011, 0.4776, 0.965], ["O", 0.4954, 0.9985, 0.9679], ["Nb", 0.2592, 0.4895, 0.6456], ["Nb", 0.3609, 0.9839, 0.9385], ["O", 0.8525, 0.2284, 0.8089], ["O", 0.3408, 0.9696, 0.756], ["Nb", 0.0043, 0.8684, 0.6427], ["O", 0.6867, 0.8642, 0.6158], ["O", 0.3137, 0.2832, 0.9223], ["O", 0.3508, 0.8138, 0.8081], ["O", 0.4764, 0.0029, 0.6156], ["O", 0.7401, 0.7712, 0.7554], ["O", 0.6186, 0.9314, 0.6672], ["Nb", 0.5097, 0.7518, 0.9327], ["O", 0.4831, 0.1639, 0.9213], ["O", 0.1356, 0.8535, 0.7137], ["O", 0.0991, 0.4248, 0.6683], ["O", 0.3441, 0.7719, 0.8691], ["O", 0.649, 0.5342, 0.8535], ["O", 0.9728, 0.5131, 0.6138], ["O", 0.1788, 0.3416, 0.8876], ["Nb", 0.7871, 0.0108, 0.6468], ["O", 0.3557, 0.3893, 0.6602], ["O", 0.124, 0.4606, 0.8412], ["O", 0.6053, 0.974, 0.7768], ["O", 0.6475, 0.4714, 0.6636], ["Nb", 0.5606, 0.6165, 0.7501], ["O", 0.999, 0.4992, 0.7155], ["O", 0.0973, 0.8844, 0.7947], ["O", 0.1731, 0.8675, 0.6154], ["Nb", 0.9017, 0.8136, 0.782], ["O", 0.8017, 0.6981, 0.8107], ["Nb", 0.0812, 0.6787, 0.7334], ["O", 0.813, 0.1756, 0.9662], ["O", 0.9943, 0.9961, 0.6136], ["O", 0.1495, 0.3066, 0.9633], ["O", 0.8321, 0.3687, 0.6586], ["O", 0.9869, 0.4937, 0.9645], ["O", 0.8397, 0.7068, 0.963], ["O", 0.1256, 0.7684, 0.8443], ["O", 0.6764, 0.8406, 0.9659], ["O", 0.969, 0.2899, 0.9204], ["Ti", 0.3368, 0.9737, 0.7175], ["O", 0.5185, 0.9552, 0.7236], ["O", 0.1707, 0.3482, 0.6145], ["Ti", 0.1437, 0.7524, 0.8057], ["O", 0.6156, 0.0076, 0.8382], ["O", 0.3999, 0.6014, 0.9071], ["Nb", 0.4765, 0.804, 0.6947], ["O", 0.4909, 0.5006, 0.6129], ["O", 0.9798, 0.5601, 0.8045], ["Nb", 0.8536, 0.3384, 0.9417], ["O", 0.5408, 0.5291, 0.7892], ["O", 0.6103, 0.4779, 0.9101], ["O", 0.6966, 0.8011, 0.9166], ["O", 0.8279, 0.1534, 0.6164], ["O", 0.6344, 0.8047, 0.8197], ["O", 0.1862, 0.6972, 0.7682], ["Nb", 0.1103, 0.2282, 0.9244], ["O", 0.4064, 0.1685, 0.7123], ["O", 0.3698, 0.9276, 0.6756], ["O", 0.8508, 0.6884, 0.6136]]}, "structure_after_r2scan": {"lattice_angstrom": [[9.228, 5.328, 0.0], [-9.228, 5.328, 0.0], [0.0, 0.0, 47.26]], "sites_fractional": [["Si", 0.9948, 0.4994, 0.5799], ["Si", 0.1668, 0.8368, 0.5801], ["Si", 0.9971, 0.9996, 0.5798], ["Si", 0.1661, 0.3344, 0.5797], ["Si", 0.3306, 0.6631, 0.58], ["Si", 0.3343, 0.168, 0.5793], ["Si", 0.4962, 0.5009, 0.5787], ["Si", 0.6677, 0.8372, 0.5811], ["Si", 0.4955, 0.9987, 0.5803], ["Si", 0.6654, 0.3388, 0.5789], ["Si", 0.8344, 0.6691, 0.5795], ["Si", 0.8322, 0.1648, 0.5812], ["C", 0.1646, 0.6674, 0.5677], ["C", 0.3323, 0.0008, 0.5661], ["C", 0.1656, 0.1664, 0.5673], ["C", 0.3313, 0.4999, 0.5654], ["C", 0.4985, 0.833, 0.5677], ["C", 0.4984, 0.3351, 0.5658], ["C", 0.6661, 0.6687, 0.5676], ["C", 0.8326, 0.0011, 0.5663], ["C", 0.6652, 0.168, 0.5683], ["C", 0.832, 0.5022, 0.5657], ["C", 0.0001, 0.8349, 0.5664], ["C", 0.9976, 0.3332, 0.5675], ["Si", 0.1662, 0.6668, 0.5271], ["Si", 0.333, 0.9999, 0.5265], ["Si", 0.1663, 0.1664, 0.5269], ["Si", 0.3329, 0.4999, 0.5262], ["Si", 0.4999, 0.8332, 0.5272], ["Si", 0.4996, 0.3335, 0.5262], ["Si", 0.6666, 0.6673, 0.527], ["Si", 0.8331, 0.0002, 0.5267], ["Si", 0.6665, 0.1667, 0.5272], ["Si", 0.8331, 0.5005, 0.5263], ["Si", 0.0001, 0.8336, 0.5266], ["Si", 0.9993, 0.333, 0.5271], ["C", 0.1667, 0.5, 0.5134], ["C", 0.3333, 0.8333, 0.5134], ["C", 0.1667, 1.0, 0.5134], ["C", 0.3333, 0.3333, 0.5134], ["C", 0.5, 0.6667, 0.5134], ["C", 0.5, 0.1667, 0.5134], ["C", 0.6667, 0.5, 0.5134], ["C", 0.8333, 0.8333, 0.5134], ["C", 0.6667, 1.0, 0.5134], ["C", 0.8333, 0.3333, 0.5134], ["C", 0.0, 0.6667, 0.5134], ["C", 0.0, 0.1667, 0.5134], ["Si", 0.1667, 0.5, 0.4733], ["Si", 0.3333, 0.8333, 0.4733], ["Si", 0.1667, 1.0, 0.4733], ["Si", 0.3333, 0.3333, 0.4733], ["Si", 0.5, 0.6667, 0.4733], ["Si", 0.5, 0.1667, 0.4733], ["Si", 0.6667, 0.5, 0.4733], ["Si", 0.8333, 0.8333, 0.4733], ["Si", 0.6667, 1.0, 0.4733], ["Si", 0.8333, 0.3333, 0.4733], ["Si", 0.0, 0.6667, 0.4733], ["Si", 0.0, 0.1667, 0.4733], ["C", 0.1667, 0.6667, 0.46], ["C", 0.3333, 0.0, 0.46], ["C", 0.1667, 0.1667, 0.46], ["C", 0.3333, 0.5, 0.46], ["C", 0.5, 0.8333, 0.46], ["C", 0.5, 0.3333, 0.46], ["C", 0.6667, 0.6667, 0.46], ["C", 0.8333, 0.0, 0.46], ["C", 0.6667, 0.1667, 0.46], ["C", 0.8333, 0.5, 0.46], ["C", 0.0, 0.8333, 0.46], ["C", 0.0, 0.3333, 0.46], ["Si", 0.1667, 0.6667, 0.42], ["Si", 0.3333, 0.0, 0.42], ["Si", 0.1667, 0.1667, 0.42], ["Si", 0.3333, 0.5, 0.42], ["Si", 0.5, 0.8333, 0.42], ["Si", 0.5, 0.3333, 0.42], ["Si", 0.6667, 0.6667, 0.42], ["Si", 0.8333, 0.0, 0.42], ["Si", 0.6667, 0.1667, 0.42], ["Si", 0.8333, 0.5, 0.42], ["Si", 0.0, 0.8333, 0.42], ["Si", 0.0, 0.3333, 0.42], ["C", 1.0, 0.5, 0.4068], ["C", 0.1667, 0.8333, 0.4068], ["C", 0.0, 0.0, 0.4068], ["C", 0.1667, 0.3333, 0.4068], ["C", 0.3333, 0.6667, 0.4068], ["C", 0.3333, 0.1667, 0.4068], ["C", 0.5, 0.5, 0.4068], ["C", 0.6667, 0.8333, 0.4068], ["C", 0.5, 1.0, 0.4068], ["C", 0.6667, 0.3333, 0.4068], ["C", 0.8333, 0.6667, 0.4068], ["C", 0.8333, 0.1667, 0.4068], ["Si", 1.0, 0.5, 0.3668], ["Si", 0.1667, 0.8333, 0.3668], ["Si", 0.0, 0.0, 0.3668], ["Si", 0.1667, 0.3333, 0.3668], ["Si", 0.3333, 0.6667, 0.3668], ["Si", 0.3333, 0.1667, 0.3668], ["Si", 0.5, 0.5, 0.3668], ["Si", 0.6667, 0.8333, 0.3668], ["Si", 0.5, 1.0, 0.3668], ["Si", 0.6667, 0.3333, 0.3668], ["Si", 0.8333, 0.6667, 0.3668], ["Si", 0.8333, 0.1667, 0.3668], ["C", 0.1667, 0.6667, 0.3534], ["C", 0.3333, 0.0, 0.3534], ["C", 0.1667, 0.1667, 0.3534], ["C", 0.3333, 0.5, 0.3534], ["C", 0.5, 0.8333, 0.3534], ["C", 0.5, 0.3333, 0.3534], ["C", 0.6667, 0.6667, 0.3534], ["C", 0.8333, 0.0, 0.3534], ["C", 0.6667, 0.1667, 0.3534], ["C", 0.8333, 0.5, 0.3534], ["C", 0.0, 0.8333, 0.3534], ["C", 0.0, 0.3333, 0.3534], ["H", 0.1667, 0.6667, 0.3308], ["H", 0.3333, 0.0, 0.3308], ["H", 0.1667, 0.1667, 0.3308], ["H", 0.3333, 0.5, 0.3308], ["H", 0.5, 0.8333, 0.3308], ["H", 0.5, 0.3333, 0.3308], ["H", 0.6667, 0.6667, 0.3308], ["H", 0.8333, 0.0, 0.3308], ["H", 0.6667, 0.1667, 0.3308], ["H", 0.8333, 0.5, 0.3308], ["H", 0.0, 0.8333, 0.3308], ["H", 0.0, 0.3333, 0.3308], ["Si", 0.0003, 0.4985, 0.9994], ["Si", 0.1729, 0.8373, 0.999], ["Si", 0.0016, 0.0043, 0.0005], ["Si", 0.1653, 0.3276, 0.9991], ["Si", 0.3401, 0.6653, 0.9995], ["Si", 0.3373, 0.1616, 0.001], ["Si", 0.4997, 0.4938, 0.9994], ["Si", 0.6679, 0.8337, 0.0009], ["Si", 0.4999, 0.9979, 0.0018], ["Si", 0.6666, 0.3319, 0.9994], ["Si", 0.8367, 0.6732, 0.9982], ["Si", 0.8284, 0.164, 0.0016], ["C", 0.1694, 0.6658, 0.0111], ["C", 0.3342, 0.997, 0.0149], ["C", 0.1702, 0.1659, 0.0133], ["C", 0.333, 0.4958, 0.0123], ["C", 0.5019, 0.8319, 0.014], ["C", 0.5019, 0.3315, 0.0136], ["C", 0.6665, 0.6646, 0.0123], ["C", 0.8333, 0.9999, 0.0139], ["C", 0.6651, 0.1669, 0.0143], ["C", 0.8347, 0.5029, 0.0116], ["C", 0.0036, 0.8358, 0.0122], ["C", 1.0, 0.3319, 0.0129], ["Si", 0.1672, 0.6665, 0.0525], ["Si", 0.3331, 0.9993, 0.0538], ["Si", 0.1674, 0.1665, 0.0532], ["Si", 0.3331, 0.4988, 0.0528], ["Si", 0.5003, 0.8328, 0.0536], ["Si", 0.5005, 0.333, 0.0533], ["Si", 0.6665, 0.6659, 0.0528], ["Si", 0.8331, 0.9999, 0.0536], ["Si", 0.6659, 0.1669, 0.0537], ["Si", 0.8333, 0.5008, 0.0525], ["Si", 0.0009, 0.8338, 0.0527], ["Si", 0.0002, 0.3332, 0.053], ["C", 0.1667, 0.5, 0.0665], ["C", 0.3333, 0.8333, 0.0665], ["C", 0.1667, 1.0, 0.0665], ["C", 0.3333, 0.3333, 0.0665], ["C", 0.5, 0.6667, 0.0665], ["C", 0.5, 0.1667, 0.0665], ["C", 0.6667, 0.5, 0.0665], ["C", 0.8333, 0.8333, 0.0665], ["C", 0.6667, 1.0, 0.0665], ["C", 0.8333, 0.3333, 0.0665], ["C", 0.0, 0.6667, 0.0665], ["C", 0.0, 0.1667, 0.0665], ["Si", 0.1667, 0.5, 0.1066], ["Si", 0.3333, 0.8333, 0.1066], ["Si", 0.1667, 1.0, 0.1066], ["Si", 0.3333, 0.3333, 0.1066], ["Si", 0.5, 0.6667, 0.1066], ["Si", 0.5, 0.1667, 0.1066], ["Si", 0.6667, 0.5, 0.1066], ["Si", 0.8333, 0.8333, 0.1066], ["Si", 0.6667, 1.0, 0.1066], ["Si", 0.8333, 0.3333, 0.1066], ["Si", 0.0, 0.6667, 0.1066], ["Si", 0.0, 0.1667, 0.1066], ["C", 0.1667, 0.6667, 0.1199], ["C", 0.3333, 0.0, 0.1199], ["C", 0.1667, 0.1667, 0.1199], ["C", 0.3333, 0.5, 0.1199], ["C", 0.5, 0.8333, 0.1199], ["C", 0.5, 0.3333, 0.1199], ["C", 0.6667, 0.6667, 0.1199], ["C", 0.8333, 0.0, 0.1199], ["C", 0.6667, 0.1667, 0.1199], ["C", 0.8333, 0.5, 0.1199], ["C", 0.0, 0.8333, 0.1199], ["C", 0.0, 0.3333, 0.1199], ["Si", 0.1667, 0.6667, 0.1598], ["Si", 0.3333, 0.0, 0.1598], ["Si", 0.1667, 0.1667, 0.1598], ["Si", 0.3333, 0.5, 0.1598], ["Si", 0.5, 0.8333, 0.1598], ["Si", 0.5, 0.3333, 0.1598], ["Si", 0.6667, 0.6667, 0.1598], ["Si", 0.8333, 0.0, 0.1598], ["Si", 0.6667, 0.1667, 0.1598], ["Si", 0.8333, 0.5, 0.1598], ["Si", 0.0, 0.8333, 0.1598], ["Si", 0.0, 0.3333, 0.1598], ["C", 1.0, 0.5, 0.173], ["C", 0.1667, 0.8333, 0.173], ["C", 0.0, 0.0, 0.173], ["C", 0.1667, 0.3333, 0.173], ["C", 0.3333, 0.6667, 0.173], ["C", 0.3333, 0.1667, 0.173], ["C", 0.5, 0.5, 0.173], ["C", 0.6667, 0.8333, 0.173], ["C", 0.5, 1.0, 0.173], ["C", 0.6667, 0.3333, 0.173], ["C", 0.8333, 0.6667, 0.173], ["C", 0.8333, 0.1667, 0.173], ["Si", 1.0, 0.5, 0.2131], ["Si", 0.1667, 0.8333, 0.2131], ["Si", 0.0, 0.0, 0.2131], ["Si", 0.1667, 0.3333, 0.2131], ["Si", 0.3333, 0.6667, 0.2131], ["Si", 0.3333, 0.1667, 0.2131], ["Si", 0.5, 0.5, 0.2131], ["Si", 0.6667, 0.8333, 0.2131], ["Si", 0.5, 1.0, 0.2131], ["Si", 0.6667, 0.3333, 0.2131], ["Si", 0.8333, 0.6667, 0.2131], ["Si", 0.8333, 0.1667, 0.2131], ["C", 0.1667, 0.6667, 0.2265], ["C", 0.3333, 0.0, 0.2265], ["C", 0.1667, 0.1667, 0.2265], ["C", 0.3333, 0.5, 0.2265], ["C", 0.5, 0.8333, 0.2265], ["C", 0.5, 0.3333, 0.2265], ["C", 0.6667, 0.6667, 0.2265], ["C", 0.8333, 0.0, 0.2265], ["C", 0.6667, 0.1667, 0.2265], ["C", 0.8333, 0.5, 0.2265], ["C", 0.0, 0.8333, 0.2265], ["C", 0.0, 0.3333, 0.2265], ["H", 0.1667, 0.6667, 0.2491], ["H", 0.3333, 0.0, 0.2491], ["H", 0.1667, 0.1667, 0.2491], ["H", 0.3333, 0.5, 0.2491], ["H", 0.5, 0.8333, 0.2491], ["H", 0.5, 0.3333, 0.2491], ["H", 0.6667, 0.6667, 0.2491], ["H", 0.8333, 0.0, 0.2491], ["H", 0.6667, 0.1667, 0.2491], ["H", 0.8333, 0.5, 0.2491], ["H", 0.0, 0.8333, 0.2491], ["H", 0.0, 0.3333, 0.2491], ["O", 0.422, 0.6457, 0.7629], ["O", 0.6833, 0.3093, 0.7128], ["O", 0.8647, 0.8771, 0.6618], ["O", 0.1175, 0.5398, 0.8946], ["O", 0.5697, 0.714, 0.7152], ["O", 0.4666, 0.865, 0.9212], ["O", 0.3559, 0.1512, 0.967], ["O", 0.3073, 0.7228, 0.7197], ["O", 0.9218, 0.1566, 0.672], ["O", 0.5007, 0.4323, 0.7244], ["O", 0.2246, 0.8631, 0.9068], ["Ti", 0.4164, 0.8234, 0.7561], ["O", 0.98, 0.9991, 0.9163], ["O", 0.7732, 0.3427, 0.9095], ["O", 0.3544, 0.1741, 0.6141], ["Nb", 0.8329, 0.499, 0.6411], ["Ti", 0.1319, 0.7098, 0.8823], ["O", 0.8797, 0.9305, 0.7932], ["Nb", 0.7529, 0.4719, 0.8816], ["O", 0.8184, 0.3726, 0.855], ["O", 0.9897, 0.0168, 0.9659], ["Nb", 0.7339, 0.9723, 0.805], ["O", 0.9377, 0.6473, 0.7538], ["O", 0.4775, 0.1867, 0.6598], ["O", 0.417, 0.5631, 0.8468], ["Nb", 0.5382, 0.3136, 0.6988], ["O", 0.3706, 0.6688, 0.9653], ["Nb", 0.4827, 0.3196, 0.938], ["O", 0.9208, 0.6408, 0.8878], ["Nb", 0.3515, 0.001, 0.6436], ["Ti", 0.4868, 0.3464, 0.6371], ["O", 0.9599, 0.6697, 0.6611], ["Nb", 0.4577, 0.7679, 0.8394], ["O", 0.1719, 0.9835, 0.6595], ["O", 0.6648, 0.3674, 0.6135], ["Nb", 0.9409, 0.3636, 0.8284], ["O", 0.1964, 0.8555, 0.9645], ["Ti", 0.585, 0.5643, 0.8228], ["Ti", 0.8407, 0.851, 0.9423], ["O", 0.4082, 0.653, 0.6664], ["Ti", 0.9717, 0.3385, 0.6831], ["O", 0.3218, 0.6398, 0.6142], ["O", 0.6692, 0.3298, 0.964], ["Nb", 0.2514, 0.4901, 0.8785], ["O", 0.4987, 0.4718, 0.9646], ["O", 0.4938, 0.9895, 0.9676], ["Nb", 0.2971, 0.4919, 0.6415], ["Nb", 0.3585, 0.9622, 0.9378], ["O", 0.8553, 0.1791, 0.8108], ["O", 0.3316, 0.9339, 0.7557], ["Nb", 0.9997, 0.8487, 0.6428], ["O", 0.6827, 0.8551, 0.6155], ["O", 0.2985, 0.2567, 0.9245], ["O", 0.3473, 0.7745, 0.8103], ["O", 0.4746, 0.9916, 0.6151], ["O", 0.7348, 0.7156, 0.7559], ["O", 0.643, 0.9422, 0.6683], ["Nb", 0.5036, 0.7264, 0.9338], ["O", 0.4712, 0.1433, 0.9212], ["O", 0.1296, 0.8122, 0.7132], ["O", 0.1337, 0.4459, 0.6635], ["O", 0.339, 0.7354, 0.8701], ["O", 0.6355, 0.4854, 0.8533], ["O", 0.9672, 0.4946, 0.6143], ["O", 0.1673, 0.3071, 0.8911], ["Nb", 0.8006, 0.003, 0.6445], ["O", 0.3647, 0.3706, 0.66], ["O", 0.1184, 0.418, 0.8433], ["O", 0.6094, 0.9395, 0.7768], ["O", 0.6476, 0.4527, 0.663], ["Nb", 0.5428, 0.5823, 0.751], ["O", 0.0117, 0.4577, 0.7157], ["O", 0.0878, 0.8309, 0.7955], ["O", 0.1714, 0.8565, 0.6151], ["Nb", 0.893, 0.7595, 0.7823], ["O", 0.7882, 0.637, 0.8098], ["Nb", 0.086, 0.6413, 0.7331], ["O", 0.8062, 0.1634, 0.9672], ["O", 0.9853, 0.9866, 0.6146], ["O", 0.1535, 0.3083, 0.9646], ["O", 0.8407, 0.3607, 0.6634], ["O", 0.9836, 0.4823, 0.964], ["O", 0.8448, 0.7069, 0.9634], ["O", 0.1154, 0.7122, 0.8442], ["O", 0.676, 0.837, 0.9657], ["O", 0.964, 0.2588, 0.9229], ["Ti", 0.3282, 0.9462, 0.7167], ["O", 0.5179, 0.9473, 0.7231], ["O", 0.177, 0.3436, 0.6139], ["Ti", 0.1411, 0.7025, 0.8054], ["O", 0.619, 0.9592, 0.8391], ["O", 0.3944, 0.5719, 0.9091], ["Nb", 0.4954, 0.7998, 0.6936], ["O", 0.4803, 0.4904, 0.6136], ["O", 0.9828, 0.5077, 0.8029], ["Nb", 0.8512, 0.3215, 0.9424], ["O", 0.5201, 0.4846, 0.7889], ["O", 0.6062, 0.4447, 0.91], ["O", 0.6895, 0.771, 0.9174], ["O", 0.8283, 0.1478, 0.6158], ["O", 0.6249, 0.7546, 0.8185], ["O", 0.191, 0.6643, 0.7673], ["Nb", 0.0934, 0.1886, 0.93], ["O", 0.3786, 0.1333, 0.7108], ["O", 0.3696, 0.9043, 0.6741], ["O", 0.8506, 0.6748, 0.6145]]}, "definitions": "The barrier for holes is the channel's valence edge less the insulator's, and that for electrons is the insulator's conduction edge less the channel's. By our own rule, the glass's valence edge passes over one filled level for every 20 anions, which in oxides usually puts it 0.2 to 0.7 eV under the highest, and with nitrogen can put it further. Its conduction edge passes over up to as many empty levels that are spread over fewer than ten atoms.", "run_times": ["r²SCAN and HSE06 on the channel's crystal (8 atoms): 8 s on 16 vCPUs (Intel Xeon).", "melt, quench and vibrations of the glass with PET-MAD, 6 runs (104 atoms): 1,770 to 3,631 s each on 4 vCPUs (AMD EPYC).", "r²SCAN relaxation of the glass in the DFT code, 6 runs (104 atoms): 393 to 1,127 s each on 16 vCPUs (AMD EPYC, Intel Xeon).", "levels of the glass in the DFT code, once with HSE06 and twice with dielectric-dependent PBE0, 6 runs (104 atoms): 400 to 1,163 s each on 16 vCPUs (AMD EPYC, Intel Xeon).", "melt and quench of the insulator on the channel with PET-MAD, 10 runs (274 atoms): 1,018 to 2,851 s each on 16 vCPUs (AMD EPYC, Intel Xeon).", "r²SCAN relaxation of the stack in the DFT code, 10 runs (370 atoms): 325 to 964 s each on 16 vCPUs (Intel Xeon)."]}